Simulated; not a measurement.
{"formula": "La6IrIn3", "space_group": "Pnnm", "property": "relaxed structure and formation energy", "method": {"name": "r²SCAN", "program": "dft", "known_error": "On alloys and other crystals with few anions or none in our tests, it missed measured formation enthalpies by 0.05 eV per atom and volumes by 1.5% on average. Its competing phases and elements may have used any of our builds. Put on one zero, their energies agreed within 0.13 meV per atom in nine of ten, but about one magnetic run in fifty ended in another state."}, "notes": ["The values with spin–orbit coupling rest on a further run, with no atom moved. All the others leave it out.", "The hull is built from a list of measured and predicted phases of these elements, in the same method. Most of those were relaxed by a learned potential and then loosely by DFT, which in a few left the potential's cell as it was.", "In our tests the cohesive energies of 22 transition metals missed by 0.4 eV per atom on average, and a compound carries its elements' errors in proportion.", "The states at the Fermi level are averaged over about 0.1 eV.", "A label such as La1 counts that element's sites, in the structure's order.", "The formation energy is relative to double hcp La, fcc Ir and tetragonal In.", "Our list of phases has no other structure of this formula, so none was compared."], "values": {"formation_energy_eV_per_atom": -0.561, "energy_above_hull_meV_per_atom": 73, "cohesive_energy_eV_per_atom": 4.35, "band_gap_eV": 0.0, "states_at_fermi_level_per_eV_per_atom": 0.73, "unenhanced_sommerfeld_coefficient_mJ_per_K2_per_mol_of_atoms": 1.71, "density_g_per_cm3": 7.21, "volume_Å3_per_atom": 31.55, "magnetic_order": "none", "formation_energy_with_spin_orbit_eV_per_atom": -0.561, "band_gap_with_spin_orbit_eV": 0.0, "states_at_fermi_level_with_spin_orbit_per_eV_per_atom": 0.72, "dimensions_of_bonding": 3, "is_polar": false, "nearest_neighbours_Å": {"La–Ir": 2.78, "La–In": 3.13}, "neighbours": {"La1": "1 Ir at 2.78 Å, 4 In (1 at 3.13, 1 at 3.19 and 2 at 3.23 Å) and 6 La at 3.63 to 4.12 Å", "La2": "1 Ir at 2.97 Å, 6 In at 3.44 to 3.96 Å and 4 La (2 at 3.51, 1 at 3.63 and 1 at 3.90 Å)", "La3": "2 Ir at 3.27 Å, 6 La at 3.27 to 4.10 Å and 5 In at 3.38 to 3.96 Å", "Ir": "8 La (2 at 2.78, 2 at 2.97 and 4 at 3.27 Å) [distorted cube]", "In1": "8 La (2 at 3.13, 2 at 3.38 and 4 at 3.44 Å) [distorted cube]", "In2": "11 La at 3.19 to 3.96 Å"}, "lowest_mixture_of_other_formulas": [{"formula": "La5IrIn2", "space_group": "Pnma", "share_of_atoms": 0.8, "formation_energy_eV_per_atom": -0.627, "structure_is_by_analogy": true}, {"formula": "LaIn", "space_group": "I4/mmm", "share_of_atoms": 0.2, "formation_energy_eV_per_atom": -0.66, "structure_is_from": "our own calculations"}], "energy_above_that_mixture_meV_per_atom": 73}, "structure": {"cell": {"a": 9.432, "b": 11.824, "c": 5.658}, "sites": [["La", "4g", 0.0087, 0.235, 0], ["La", "4g", 0.3066, 0.9414, 0], ["La", "4g", 0.3482, 0.5666, 0], ["Ir", "2a", 0, 0, 0], ["In", "2c", 0, 0.5, 0], ["In", "4g", 0.3465, 0.2418, 0]], "relaxed_in": "r²SCAN", "before_relaxation": {"source": "a calculated one from the Alexandria database", "space_group": "P2_1/c", "cell": {"a": 5.632, "b": 9.479, "c": 13.095, "beta": 115.44}, "sites": [["La", "4e", 0.0634, 0.1922, 0.5599], ["La", "4e", 0.2274, 0.5091, 0.7352], ["La", "4e", 0.4428, 0.1518, 0.9334], ["Ir", "2a", 0, 0, 0], ["In", "2d", 0.5, 0, 0.5], ["In", "4e", 0.2482, 0.6544, 0.241]]}}, "notes_on_the_results": {"notes": ["DFT reaches this structure both by itself and after a learned potential has taken the relaxation's first steps. No distortion of lower symmetry was looked for, except any that an order of spins or orbitals brings, so the crystal may be unstable against one.", "The crystal's relaxation began in space group P2_1/c with 20 atoms in the primitive cell, and ended within 0.03 Å of the higher symmetry of space group Pnnm.", "No lower state came from starting with parallel or opposed spins."]}, "run_times": {"relaxation_and_ground_state": ["The learned potential PET-MAD, first guess at the structure, which DFT may not use (20 atoms): 13 s on 4 vCPUs (Intel Xeon).", "r²SCAN single point, 2 runs (20 atoms, 16 k-points, spin-polarised): 88 to 96 s each on 4 vCPUs (Intel Xeon).", "r²SCAN single point, 10 runs (20 atoms, 60 k-points, light settings): from 15 s to 90 s (spin-polarised) on 16 vCPUs (Intel Xeon), summing to 7.2 min.", "r²SCAN relaxation, 3 runs (20 atoms): from 22 s (30 k-points, 4 steps) to 57 s (60 k-points, 9 steps) on 16 vCPUs (Intel Xeon), summing to 2.1 min.", "r²SCAN single point with band energies (20 atoms, 72 k-points, bands at 124 k-points): 71 s on 16 vCPUs (Intel Xeon).", "r²SCAN single point with density of states (20 atoms, 45 k-points, 360-point k-mesh for the density of states): 37 s on 16 vCPUs (Intel Xeon).", "r²SCAN+SOC single point with density of states (20 atoms, 45 k-points, 360-point k-mesh for the density of states): 2.6 min on 16 vCPUs (Intel Xeon).", "Together these used 3.9 vCPU-hours."]}}